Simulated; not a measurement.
{"formula": "Fr5H3Br2", "space_group": "C2/m", "property": "refractive index and optical absorption", "method": {"name": "r²SCAN+rVV10 by independent particles, moved to HSE06's gap, without excitons, local fields, phonons or spin–orbit coupling", "program": "dft", "known_error": "In our tests on 54 crystals with direct gaps over 1.2 eV, it missed the refractive index measured below the gap by 3% on average, while Abbe numbers were about a quarter too high, and absorption near the edge was often only half the measured."}, "notes": ["The onsets share the error of HSE06's gap. In our tests on 150 semiconductors to which it gave 1 to 4 eV, HSE06 missed the measured gap by 0.3 eV on average, and was up to about 1 eV too narrow in ionic ones.", "Coordinates of k are in the reciprocal axes of the conventional cell.", "The remaining notes are on the crystal's structure and ground state.", "Nearly all the compounds of Fr from which the hull is built are copies of like elements' compounds, so a missing competing phase is likelier than usual.", "The gap in r²SCAN+rVV10 is typically 20 to 30% too narrow, by our tests."], "values": {"refractive_index_at_long_wavelengths": 1.72, "electronic_permittivity": 2.94, "refractive_index_at_589_nm": 1.76, "refractive_index_at_589_nm_by_polarisation": {"along b": 1.75, "at 16° from c": 1.76, "at 52° from a": 1.77}, "birefringence_at_long_wavelengths": 0.011, "birefringence_at_589_nm": 0.014, "abbe_number": 21, "onset_of_direct_absorption_at_1_per_μm_eV": 3.65, "onset_above_band_gap_eV": 0.2, "onset_of_direct_absorption_at_10_per_μm_eV": 4.23, "direct_absorption_at_589_nm_per_μm": 0, "efficiency_of_an_ideal_solar_cell_0.5_μm_thick_by_direct_absorption_percent": 0.7}, "structure": {"cell": {"a": 16.983, "b": 4.777, "c": 12.08, "beta": 125.43}, "sites": [["Fr", "2a", 0, 0, 0], ["Fr", "4i", 0.0829, 0, 0.4123], ["Fr", "4i", 0.3043, 0, 0.1869], ["H", "2d", 0, 0.5, 0.5], ["H", "4i", 0.1155, 0, 0.8756], ["Br", "4i", 0.3295, 0, 0.7315]], "relaxed_in": "r²SCAN+rVV10", "starting_structure": "a guess, made by putting other elements into another crystal's structure, with its cell estimated from like compounds, by learned potentials and a fit to DFT's volumes"}, "ground_state": {"method": "r²SCAN+rVV10", "program": "dft", "energy_above_hull_meV_per_atom": 34, "magnetic_order": "none"}, "notes_on_the_results": {"notes": ["Every transition is moved up by 0.70 eV, which makes the least direct gap 3.62 eV, as in HSE06. The band gap in HSE06 is 3.44 eV, and without phonons nothing is absorbed between the two.", "The transition across r²SCAN+rVV10's least direct gap, at the zone-boundary point k = (0.5, 0.5, 0), is weak: its Kane energy 2|p|²/m is 0.55 eV, as a mean over polarisations. The first transition at that point whose mean Kane energy is 1 eV or more lies 2.52 eV higher.", "Some polarisation reaches 1 per μm at 3.63 eV, and at 3.79 eV all of them do, a spread of 0.16 eV. The first polarisation lies along b and the last at 23° from c, 90° apart.", "Up to 11 eV, the mean ε₂, smoothed by 0.1 eV, has peaks of 1.5 at 4.5 eV and 2.8 at 7.0 eV."]}, "run_times": {"this_property": ["HSE06 single point with band energies (10 atoms, 24 k-points, bands at 1 k-point): 22 s on 16 vCPUs (Intel Xeon).", "r²SCAN+rVV10 single point with independent-particle optics, 2 runs (10 atoms, 48 k-points): 1.8 min (1 k-point for the optics, 27 empty bands) and 15 min (67 empty bands, k·p interpolation between the k-points) on 4 vCPUs (Intel Xeon).", "Together these used 73 vCPU-minutes."]}}